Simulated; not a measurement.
{"subject": "A step of wet etching: the Al–N bond of Al(OH)₂(H₂O)–NHAl(OH)₂(H₂O), attacked in water by two HF, with 3 further water molecules", "context": "The cluster is a free molecule that stands for one site of AlN, with no lattice to hold it. A metal starts with at most four neighbours here, fewer than it has in many solids, and so may react far more easily than its film. Its levels include its uptake of water, which is taken to be fast, so they aren't like for like with a nonmetal's. It can take up only the case's own few waters, which it shares with any second metal, so it may still have too few. The etchant is met in concentrated HF. Clusters and etchants are crossed systematically, so this needn't be a workable etch, and one step's rate isn't a film's etch rate.", "cluster_smiles": "[OH][Al]([OH])(<-[OH2])[NH:2][Al:1]([OH])([OH])<-[OH2]", "etchant_smiles": "[FH:3].F", "numbered_atoms": "1 is the centre, 2 leaves it, and 3 or an atom like it attacks. Protons on N, O, S and halogens are free to move, so the names are of the starting forms.", "total_charge": 0, "method": {"search": "A learned potential (OrbMol-v2), with a correction for the solvent that we fitted to DFT, searched at random for the complexes, intermediates and saddles, with protons passing directly or by way of the other molecules. It kept only paths on which the named etchant breaks the named bond, though a water may bind the centre too, and which leave the cluster's other bonds whole. So an attack by another of the molecules, on another bond or on a capping group may be faster. It also left out structures with a further bridge to a metal, which can be much lower. Most of that search ran on a quicker network that we taught to copy the potential, which then refined the lowest. A second search tried more of the waters on each metal, and other ways of sharing them and their protons, at the minima and saddles of the likelier paths, and a third did so again at those that then seemed to decide the barrier. DFT converged those that seemed clearly lower, and ωB97M-V chose among them. B3LYP-D4 binds each of a metal's ligands about 10 kJ/mol more weakly than ωB97M-V. That, and its liking for H₃O⁺, were then allowed for in choosing those forms, the paths and the side wells. All structures are closed shells, so no path by way of radicals, or of the solid's own electrons and holes, was searched.", "structures_and_vibrations": "B3LYP-D4 in PySCF, in a C-PCM continuum of water with SMD's radii (but at least 2 Å for metals), then converged the lowest candidates, followed each saddle downhill to both its ends by relaxations in short steps, and gave the vibrations, by differences of its forces. Its basis is def2-SVP on H to F, and def2-TZVP on heavier atoms without the main groups' f functions, with diffuse functions on N, chalcogens and halogens. Every structure, vibration and energy here is from DFT or beyond. ", "energies": "Final energies are single points by PySCF, in the def2-TZVPD basis with density fitting, in SMD's continuum of water at 25 °C, with SMD18's radii for Br and I and at least 2 Å for each metal. Elements past Kr have def2's scalar-relativistic core potentials, and there is no other relativity, no spin–orbit coupling and no counterpoise correction. The second continuum is C-PCM, with 1.2 times the van der Waals radii (1.32 Å for H, and at least 2.4 Å for metals) and no surface tensions. The values in a vacuum are on the same structures. There most ions with two or more negative charges don't bind their last electrons, which only the basis holds in. CCSD(T) is a composite estimate of its basis limit in a vacuum, with ωB97M-V's solvation energy added: Hartree–Fock in quadruple zeta, MP2's correlation extrapolated from triple and quadruple zeta (both by PySCF), and Psi4's DLPNO-CCSD(T) less its local MP2 in triple zeta, with its normal cut-offs, but for a tight one on pairs and looser ones on triples. The bases are jun-cc-pV(n+d)Z for H, B to F and Al to Cl, cc-pwCVnZ for the d block, and aug-cc-pwCVnZ less its highest diffuse shell for the heavier p block, with core potentials from Cu on. The d block's outer cores and the heavier p block's d shells are correlated, and other cores are frozen. On 14 small reactions of ours, the local approximation was 0.014 eV (0.6% of their mean size) from canonical CCSD(T) on average, and at most 0.04 eV (3%), and bound every complex a little too weakly.", "charges_and_bond_orders": "Charges, Wiberg's bond orders (both in intrinsic atomic orbitals) and frontier levels are ωB97M-V's in SMD. Atoms are numbered by their lines in that point's own structure, and angles are in degrees.", "free_energies": "A free energy adds to each method's energy the zero-point and thermal terms of a rigid rotor and harmonic oscillator, with Grimme's free-rotor entropy for soft modes, at 1 mol/L. Each state is the lowest arrangement that was found for it, with no symmetry number or entropy of conformers, so values are for one bond. Changes of conformer and of hydrogen bonds, the moves of protons away from an intermediate's centre or within the reactants' and products' complexes, and a metal's uptake of water are all taken to be fast.", "barriers_and_rates": "The barrier is the largest rise in free energy along the path, from the separate reactants, their complex, or any intermediate that is reached before that rise's top. B3LYP-D4, with estimated thermal terms, judges which minima off the path are so reached. But where such a minimum seemed deep enough to raise the barrier, and its way in lay within about 30 kJ/mol of that top, ωB97M-V at 25 °C settles it for all methods. Every method's barrier is along the path that is lowest by ωB97M-V, which needn't be its own lowest. Rates are Eyring's, with no tunnelling or recrossing. The continuum is that of pure water at 25 °C at every temperature, which is a rough stand-in for a hot or concentrated bath, and its own entropy is counted in the energy. Bringing molecules together costs a gas's entropy here, so a barrier from the separate reactants probably grows too fast with temperature, by roughly 15 kJ/mol in 100 K, and these rates give no reliable activation energy."}, "known_errors": "These calculations missed their check against measurements, in every method. On 31 measured rates of molecules in water, ωB97M-V's barriers are 13 kJ/mol (17%) off on average, which is over a hundredfold in rate. It orders 49 of 53 clearly different pairs of molecules' rates rightly, but its differences are about as far off as the measured ones are large. Against 19 etch rates of Si, Ge and their compounds, each taken as one site's barrier, it's 27 kJ/mol (30%) off, and orders only 16 of 21 clear pairs rightly, so it doesn't predict selectivities. Its 22 activation energies are 30 kJ/mol (51%) too low on average. No molecule tested an oxidation, fluoride's attack on Si, or any bond of Si or Ge but Si–O, and nothing tested HfO₂, ZrO₂, a low-k film or any III–V compound but AlN. For metals, ωB97M-V's barriers are 15 kJ/mol (29%) too low on average for eight exchanges on dissolved Al and Ga. Against nine etch rates of metals' oxides they are 44 (54%) too low, and order only 8 of 14 clear pairs rightly. In our own tests, three new searches in place of the one, with an earlier and less thorough way of following them up, moved 102 barriers by 4 kJ/mol (6%) on average, 13 of them by over 10, and by at most 26. Converging and vibrating the structures again in a triple-zeta basis on every atom moved 21 smaller cases' barriers by 1.2 kJ/mol (1.4%) on average, and by at most 4. The forces leave out the grid's response. Adding it, on a finer grid, moved 34 structures' free energies by 0.3 kJ/mol on average (0.4% of a typical barrier), and by at most 3.", "separate_reactants": {"about": "The zero of every level is the cluster alone at 1 mol/L, and the etchant together with its waters at 1 mol/L, each in the continuum. That leaves out the coming together of HF and HF from a dilute bath, whose free energy is +4 kJ/mol by ωB97M-V at 1 mol/L, from three waters round each. The cluster's form has NH₂(Al)(Al) and OH(Al) in place of the named form's NH(Al)(Al) and OH₂(Al), since none was found that is clearly lower by ωB97M-V. Its metal has taken up no more water there, so the other levels include any that it then binds.", "cluster": {"centre": "Al6", "centre's_charge": 1.55, "centre's_neighbours": [{"atoms": "Al6–N5", "group": "NH₂(Al), which leaves", "length_ang": 1.929, "bond_order": 0.43, "charge": -1.07, "hydrogen_bonds_accepted": 0}, {"atoms": "Al6–O7", "group": "OH", "length_ang": 1.746, "bond_order": 0.65, "charge": -0.99, "hydrogen_bonds_accepted": 0, "angle_from_the_leaving_atom": 110}, {"atoms": "Al6–O8", "group": "OH", "length_ang": 1.745, "bond_order": 0.66, "charge": -0.99, "hydrogen_bonds_accepted": 0, "angle_from_the_leaving_atom": 112}, {"atoms": "Al6–O9", "group": "OH", "length_ang": 1.787, "bond_order": 0.53, "charge": -0.9, "hydrogen_bonds_accepted": 1, "angle_from_the_leaving_atom": 99}], "highest_filled_eV": -10.821, "lowest_empty_eV": 0.446}, "etchant_with_its_waters": {"molecules": "2 HF + 3 H₂O", "highest_filled_eV": -11.835}}, "mechanism": "binding first: the metal takes a new group, beside its waters or in place of one, and the bond breaks afterwards", "lowest_path_found": [{"point": "the reactants' complex", "molecules": "Al₂H₁₅NO₈²⁺ + 2 F⁻ + H₂O", "free_energy_at_25_C_kJ_per_mol": {"ωB97M-V": -39.4, "PBE0-D3(BJ)": -34.0, "r²SCAN-D4": -48.1, "LC-ωPBE-D3(BJ)": -39.7, "ωB97M-V in C-PCM": -48.9}, "energy_without_thermal_terms_by_ωB97M-V_kJ_per_mol": -133.5, "centre": "Al6", "centre's_charge": 1.54, "centre's_neighbours": [{"atoms": "Al6–N5", "group": "NH₂(Al), which leaves", "length_ang": 1.909, "bond_order": 0.46, "charge": -1.05, "hydrogen_bonds_accepted": 0}, {"atoms": "Al6–O7", "group": "OH", "length_ang": 1.77, "bond_order": 0.57, "charge": -0.94, "hydrogen_bonds_accepted": 1, "angle_from_the_leaving_atom": 99}, {"atoms": "Al6–O8", "group": "OH", "length_ang": 1.772, "bond_order": 0.56, "charge": -0.94, "hydrogen_bonds_accepted": 1, "angle_from_the_leaving_atom": 105}, {"atoms": "Al6–O9", "group": "OH", "length_ang": 1.745, "bond_order": 0.67, "charge": -0.98, "hydrogen_bonds_accepted": 0, "angle_from_the_leaving_atom": 115}]}, {"point": "saddle 1", "what": "Between the two ends of its descents, Al6–F10 forms.", "unstable_mode_per_cm": "114i", "that_mode_mostly_changes": ["Al6–F10"], "free_energy_at_25_C_kJ_per_mol": {"ωB97M-V": -21.2, "PBE0-D3(BJ)": -12.0, "r²SCAN-D4": -30.8, "LC-ωPBE-D3(BJ)": -20.5, "ωB97M-V in C-PCM": -25.1}, "energy_without_thermal_terms_by_ωB97M-V_kJ_per_mol": -112.2, "centre": "Al6", "centre's_charge": 1.49, "centre's_neighbours": [{"atoms": "Al6–N5", "group": "NH₂(Al), which leaves", "length_ang": 1.914, "bond_order": 0.46, "charge": -1.04, "hydrogen_bonds_accepted": 0}, {"atoms": "Al6–O7", "group": "OH", "length_ang": 1.794, "bond_order": 0.52, "charge": -0.93, "hydrogen_bonds_accepted": 1, "angle_from_the_leaving_atom": 112}, {"atoms": "Al6–O8", "group": "OH", "length_ang": 1.79, "bond_order": 0.55, "charge": -0.94, "hydrogen_bonds_accepted": 1, "angle_from_the_leaving_atom": 98}, {"atoms": "Al6–O9", "group": "OH", "length_ang": 1.757, "bond_order": 0.65, "charge": -0.99, "hydrogen_bonds_accepted": 0, "angle_from_the_leaving_atom": 117}, {"atoms": "Al6–F10", "group": "F", "length_ang": 2.541, "bond_order": 0.14, "charge": -0.68, "hydrogen_bonds_accepted": 1, "angle_from_the_leaving_atom": 78}]}, {"point": "intermediate 1", "what": "an intermediate with the bond whole, and a new group other than water on the metal", "molecules": "Al₂H₁₃NO₇F⁺ + F⁻ + 2 H₂O", "free_energy_at_25_C_kJ_per_mol": {"ωB97M-V": -80.5, "PBE0-D3(BJ)": -68.3, "r²SCAN-D4": -84.2, "LC-ωPBE-D3(BJ)": -73.6, "ωB97M-V in C-PCM": -89.5}, "energy_without_thermal_terms_by_ωB97M-V_kJ_per_mol": -177.6, "centre": "Al6", "centre's_charge": 1.48, "centre's_neighbours": [{"atoms": "Al6–N5", "group": "NH₂(Al), which leaves", "length_ang": 1.989, "bond_order": 0.42, "charge": -1.04, "hydrogen_bonds_accepted": 0}, {"atoms": "Al6–O7", "group": "OH₂", "length_ang": 1.961, "bond_order": 0.34, "charge": -0.72, "hydrogen_bonds_accepted": 0, "angle_from_the_leaving_atom": 93}, {"atoms": "Al6–O8", "group": "OH₂", "length_ang": 1.948, "bond_order": 0.35, "charge": -0.74, "hydrogen_bonds_accepted": 0, "angle_from_the_leaving_atom": 94}, {"atoms": "Al6–O9", "group": "OH₂", "length_ang": 1.951, "bond_order": 0.37, "charge": -0.74, "hydrogen_bonds_accepted": 0, "angle_from_the_leaving_atom": 88}, {"atoms": "Al6–F10", "group": "F", "length_ang": 1.762, "bond_order": 0.49, "charge": -0.69, "hydrogen_bonds_accepted": 0, "angle_from_the_leaving_atom": 94}, {"atoms": "Al6–O13", "group": "OH₂", "length_ang": 1.977, "bond_order": 0.35, "charge": -0.73, "hydrogen_bonds_accepted": 0, "angle_from_the_leaving_atom": 175}]}, {"point": "saddle 2", "what": "Between the two ends of its descents, Al6–F11 forms.", "unstable_mode_per_cm": "92i", "that_mode_mostly_changes": ["Al6–F11"], "free_energy_at_25_C_kJ_per_mol": {"ωB97M-V": -49.2, "PBE0-D3(BJ)": -29.5, "r²SCAN-D4": -48.6, "LC-ωPBE-D3(BJ)": -39.4, "ωB97M-V in C-PCM": -45.7}, "energy_without_thermal_terms_by_ωB97M-V_kJ_per_mol": -147.6, "centre": "Al6", "centre's_charge": 1.52, "centre's_neighbours": [{"atoms": "Al6–N5", "group": "NH₂(Al), which leaves", "length_ang": 1.897, "bond_order": 0.47, "charge": -1.03, "hydrogen_bonds_accepted": 0}, {"atoms": "Al6–O7", "group": "OH", "length_ang": 1.775, "bond_order": 0.55, "charge": -0.94, "hydrogen_bonds_accepted": 1, "angle_from_the_leaving_atom": 111}, {"atoms": "Al6–O9", "group": "OH", "length_ang": 1.748, "bond_order": 0.66, "charge": -0.99, "hydrogen_bonds_accepted": 0, "angle_from_the_leaving_atom": 118}, {"atoms": "Al6–F10", "group": "F", "length_ang": 1.748, "bond_order": 0.48, "charge": -0.65, "hydrogen_bonds_accepted": 1, "angle_from_the_leaving_atom": 100}, {"atoms": "Al6–F11", "group": "F", "length_ang": 2.662, "bond_order": 0.12, "charge": -0.68, "hydrogen_bonds_accepted": 2, "angle_from_the_leaving_atom": 75}]}, {"point": "intermediate 2", "what": "an intermediate with the bond whole, and a new group other than water on the metal", "molecules": "Al₂H₁₁NO₆F₂ + 3 H₂O", "free_energy_at_25_C_kJ_per_mol": {"ωB97M-V": -101.5, "PBE0-D3(BJ)": -84.6, "r²SCAN-D4": -101.3, "LC-ωPBE-D3(BJ)": -88.7, "ωB97M-V in C-PCM": -107.2}, "energy_without_thermal_terms_by_ωB97M-V_kJ_per_mol": -202.3, "centre": "Al6", "centre's_charge": 1.49, "centre's_neighbours": [{"atoms": "Al6–N5", "group": "NH₂(Al), which leaves", "length_ang": 2.015, "bond_order": 0.39, "charge": -1.05, "hydrogen_bonds_accepted": 0}, {"atoms": "Al6–O7", "group": "OH₂", "length_ang": 1.973, "bond_order": 0.34, "charge": -0.72, "hydrogen_bonds_accepted": 0, "angle_from_the_leaving_atom": 92}, {"atoms": "Al6–O8", "group": "OH₂", "length_ang": 1.992, "bond_order": 0.33, "charge": -0.73, "hydrogen_bonds_accepted": 0, "angle_from_the_leaving_atom": 91}, {"atoms": "Al6–O9", "group": "OH₂", "length_ang": 1.975, "bond_order": 0.35, "charge": -0.72, "hydrogen_bonds_accepted": 0, "angle_from_the_leaving_atom": 85}, {"atoms": "Al6–F10", "group": "F", "length_ang": 1.77, "bond_order": 0.48, "charge": -0.7, "hydrogen_bonds_accepted": 0, "angle_from_the_leaving_atom": 92}, {"atoms": "Al6–F11", "group": "F", "length_ang": 1.796, "bond_order": 0.45, "charge": -0.66, "hydrogen_bonds_accepted": 1, "angle_from_the_leaving_atom": 172}]}, {"point": "held point 1", "what": "No lower saddle was found for this part, in which Al6–N5 breaks. In its place this is the structure relaxed with N5–Al6 held apart, from which DFT falls to the bonded side when it's let go.", "force_left_on_that_bond_eV_per_ang": 0.01, "free_energy_at_25_C_kJ_per_mol": {"ωB97M-V": -42.8, "PBE0-D3(BJ)": -31.1, "r²SCAN-D4": -47.8, "LC-ωPBE-D3(BJ)": -29.3, "ωB97M-V in C-PCM": -51.9}, "energy_without_thermal_terms_by_ωB97M-V_kJ_per_mol": -127.7, "centre": "Al6", "centre's_charge": 1.57, "centre's_neighbours": [{"atoms": "Al6–N5", "group": "NH₂(Al), which leaves", "length_ang": 3.52, "bond_order": 0.06, "charge": -1.1, "hydrogen_bonds_accepted": 0}, {"atoms": "Al6–O7", "group": "OH₂", "length_ang": 1.866, "bond_order": 0.42, "charge": -0.74, "hydrogen_bonds_accepted": 0, "angle_from_the_leaving_atom": 72}, {"atoms": "Al6–O8", "group": "OH₂", "length_ang": 1.901, "bond_order": 0.38, "charge": -0.74, "hydrogen_bonds_accepted": 0, "angle_from_the_leaving_atom": 82}, {"atoms": "Al6–O9", "group": "OH₂", "length_ang": 1.888, "bond_order": 0.4, "charge": -0.73, "hydrogen_bonds_accepted": 0, "angle_from_the_leaving_atom": 70}, {"atoms": "Al6–F10", "group": "F", "length_ang": 1.767, "bond_order": 0.47, "charge": -0.67, "hydrogen_bonds_accepted": 1, "angle_from_the_leaving_atom": 85}, {"atoms": "Al6–F11", "group": "F", "length_ang": 1.717, "bond_order": 0.54, "charge": -0.67, "hydrogen_bonds_accepted": 0, "angle_from_the_leaving_atom": 175}]}, {"point": "the products' complex", "molecules": "AlH₇O₄F₂ + AlH₈NO₄ + H₂O", "free_energy_at_25_C_kJ_per_mol": {"ωB97M-V": -140.6, "PBE0-D3(BJ)": -120.5, "r²SCAN-D4": -146.2, "LC-ωPBE-D3(BJ)": -129.1, "ωB97M-V in C-PCM": -156.4}, "energy_without_thermal_terms_by_ωB97M-V_kJ_per_mol": -236.2, "centre": "Al6", "centre's_charge": 1.5, "centre's_neighbours": [{"atoms": "Al6–N5", "group": "NH₃(Al), which leaves", "length_ang": 5.848, "bond_order": 0, "charge": -0.8, "hydrogen_bonds_accepted": 0}, {"atoms": "Al6–O7", "group": "OH₂", "length_ang": 1.973, "bond_order": 0.33, "charge": -0.74, "hydrogen_bonds_accepted": 0}, {"atoms": "Al6–O8", "group": "OH₂", "length_ang": 2.026, "bond_order": 0.31, "charge": -0.71, "hydrogen_bonds_accepted": 0}, {"atoms": "Al6–O9", "group": "OH", "length_ang": 1.864, "bond_order": 0.43, "charge": -0.87, "hydrogen_bonds_accepted": 2}, {"atoms": "Al6–F10", "group": "F", "length_ang": 1.777, "bond_order": 0.47, "charge": -0.7, "hydrogen_bonds_accepted": 0}, {"atoms": "Al6–F11", "group": "F", "length_ang": 1.777, "bond_order": 0.48, "charge": -0.7, "hydrogen_bonds_accepted": 0}, {"atoms": "Al6–O12", "group": "OH₂", "length_ang": 1.956, "bond_order": 0.35, "charge": -0.72, "hydrogen_bonds_accepted": 0}]}], "barrier": {"at_25_C_kJ_per_mol": {"ωB97M-V": 58.7, "PBE0-D3(BJ)": 53.5, "r²SCAN-D4": 53.5, "LC-ωPBE-D3(BJ)": 59.3, "ωB97M-V in C-PCM": 55.3}, "range_over_the_methods_kJ_per_mol": 5.8, "that_range_as_percent_of_ωB97M-V's_barrier": 10, "by_ωB97M-V_it_runs": "from intermediate 2 to held point 1", "its_parts_by_ωB97M-V_kJ_per_mol": {"energy_in_a_vacuum": 62.7, "the_continuum": 11.9, "zero_point_energy": -13.1, "thermal_enthalpy": 1.6, "minus_T_times_entropy": -4.5}, "the_same_rise_by_the_structures'_B3LYP-D4_kJ_per_mol": 50.8}, "rates": [{"celsius": 25, "barrier_by_ωB97M-V_kJ_per_mol": 58.7, "log10_of_the_rate_per_second_with_1_mol_per_L_of_etchant_with_its_parts_together": {"ωB97M-V": 2.5, "PBE0-D3(BJ)": 3.4, "r²SCAN-D4": 3.4, "LC-ωPBE-D3(BJ)": 2.4, "ωB97M-V in C-PCM": 3.1}}, {"celsius": 80, "barrier_by_ωB97M-V_kJ_per_mol": 58.3, "log10_of_the_rate_per_second_with_1_mol_per_L_of_etchant_with_its_parts_together": {"ωB97M-V": 4.2, "PBE0-D3(BJ)": 5.0, "r²SCAN-D4": 5.0, "LC-ωPBE-D3(BJ)": 4.1, "ωB97M-V in C-PCM": 4.7}}], "net_reaction": {"about": "That bond's reaction with the neutral reagent, between separate molecules in the continuum with no explicit water, each at 1 mol/L but for water, which is pure. The form of [OH][Al]([OH])(<-[OH2])[NH][Al]([OH])([OH])<-[OH2] that is used has NH₂(Al)(Al) and OH(Al) in place of the named form's NH(Al)(Al) and OH₂(Al), since none was found that is clearly lower by ωB97M-V. The form of [NH2][Al]([OH])([OH])<-[OH2] that is used has NH₃(Al) and OH(Al) in place of the named form's NH₂(Al) and OH₂(Al), since none was found that is clearly lower by ωB97M-V. Against eight measured equilibria, ωB97M-V's net reactions are 28 kJ/mol (109%) too favourable for the four in which HF replaces a borate's OH, and 6 (47%) off on average for the rest. Against the NBS tables (Wagman et al., J. Phys. Chem. Ref. Data 11, Suppl. 2, 1982), ωB97M-V in SMD hydrates a lone HF 14 kJ/mol (43%) too weakly, and a water 4 kJ/mol (16%) too strongly, which by itself makes the side with HF too high.", "smiles": "F + [OH][Al]([OH])(<-[OH2])[NH][Al]([OH])([OH])<-[OH2] >> [NH2][Al]([OH])([OH])<-[OH2] + [OH][Al]([OH])(<-[OH2])[F]", "free_energy_at_25_C_kJ_per_mol": {"ωB97M-V": -92.0, "PBE0-D3(BJ)": -82.6, "r²SCAN-D4": -89.3, "LC-ωPBE-D3(BJ)": -86.6, "CCSD(T)": -95.7, "ωB97M-V in C-PCM": -84.1}, "energy_without_thermal_terms_by_ωB97M-V_kJ_per_mol": -79.5}, "starts_in_the_search": 10408, "doubts": ["Some of these results are doubtful; see the notes after them."], "series": ["M(OH)₂(H₂O)–NHM(OH)₂(H₂O), in which what changes is the element M", "Al(OH)₂(H₂O)–NHAl(OH)₂(H₂O) with each etchant"], "structures_ang": {"the separate cluster": ["O 1.614 1.136 1.628", "Al 1.517 0.508 0.015", "O 2.827 0.975 -1.020", "O 1.413 -1.341 0.063", "N -0.236 0.937 -0.591", "Al -1.730 -0.054 0.120", "O -2.126 0.526 1.719", "O -3.175 0.139 -0.840", "O -1.031 -1.698 0.063", "H 2.448 1.080 2.113", "H 1.915 -1.864 -0.584", "H -0.255 0.839 -1.614", "H 0.401 -1.661 0.070", "H -0.409 1.936 -0.425", "H -1.412 0.585 2.367", "H -3.188 -0.247 -1.725", "H -1.440 -2.419 0.561", "H 2.867 0.623 -1.920"], "the reactants' complex": ["O -2.371 -0.391 0.659", "Al -0.459 -0.035 0.755", "O -0.160 -1.436 -0.526", "O -0.809 1.272 2.165", "N 1.462 0.409 0.797", "Al 2.415 0.579 -0.848", "O 2.271 -1.087 -1.425", "O 1.426 1.649 -1.856", "O 4.025 1.236 -0.703", "F -0.464 -0.038 4.224", "F -3.052 0.580 -1.530", "O -0.367 -1.355 2.165", "O -1.943 -1.568 -2.489", "O -0.804 1.324 -0.554", "H -2.656 -1.305 0.815", "H 0.756 -1.437 -0.947", "H -1.668 1.722 2.132", "H -0.708 0.869 3.107", "H 1.941 -0.292 1.374", "H 2.488 -1.299 -2.343", "H 1.714 2.565 -1.977", "H 4.685 0.739 -0.202", "H 0.317 -2.040 2.108", "H -2.807 -0.065 -0.204", "H -1.533 -1.403 -3.351", "H 1.560 1.278 1.330", "H -0.357 -0.947 3.117", "H -0.819 -1.523 -1.277", "H -2.425 -0.728 -2.256", "H -1.632 1.182 -1.098", "H -0.027 1.545 -1.161"], "saddle 1": ["O 1.221 1.112 -0.596", "Al -0.600 0.861 0.037", "O -0.042 1.303 1.791", "O -0.881 2.727 -0.406", "N -0.426 -1.045 0.481", "Al 1.293 -1.858 0.701", "O 2.613 -0.649 0.597", "O 1.393 -2.675 -0.889", "O 1.428 -3.133 1.902", "F 1.066 -0.516 2.846", "F -3.086 3.254 0.515", "O -1.153 0.410 -1.763", "O 0.277 -1.402 -2.906", "O -2.469 0.872 0.609", "H 1.896 0.464 -0.162", "H 0.486 0.509 2.326", "H -0.165 3.351 -0.214", "H -1.769 3.115 -0.045", "H -0.952 -1.187 1.349", "H 2.781 -0.257 1.468", "H 1.360 1.073 -1.555", "H 1.379 -2.786 2.804", "H -0.614 -0.303 -2.260", "H 2.236 -3.084 -1.128", "H 0.717 -1.923 -2.162", "H -0.939 -1.596 -0.215", "H -1.287 1.152 -2.374", "H 0.435 2.136 1.921", "H -0.244 -2.047 -3.406", "H -2.879 1.817 0.626", "H -3.075 0.304 0.107"], "intermediate 1": ["O -2.237 -0.536 1.273", "Al -0.735 -0.461 2.198", "O 0.069 1.126 2.181", "O -0.843 -1.027 3.847", "N 0.411 -1.414 1.026", "Al 0.587 -0.827 -0.866", "O 2.458 -0.289 -0.635", "O 0.212 1.041 -0.458", "O -1.315 -1.194 -1.097", "F 1.119 -2.404 -1.444", "F -1.824 0.081 -3.276", "O 2.748 1.008 1.635", "O 0.608 -0.187 -2.736", "O -1.831 2.157 -1.727", "H -3.071 -0.165 1.588", "H -0.283 1.865 2.695", "H 2.647 0.242 0.203", "H -1.412 -1.786 4.033", "H 1.350 -1.469 1.433", "H 3.087 -1.028 -0.647", "H 0.149 1.275 0.508", "H 3.106 1.905 1.554", "H 1.806 1.124 1.924", "H 0.105 -2.391 0.977", "H -1.913 1.436 -2.412", "H -1.853 -0.921 -0.295", "H -1.709 -0.762 -1.908", "H 1.034 -0.818 -3.338", "H -0.555 1.494 -0.919", "H -1.584 2.956 -2.216", "H -0.331 -0.033 -3.099"], "saddle 2": ["O -0.638 0.986 -2.230", "Al 0.646 0.838 -0.727", "O 1.815 1.742 -1.758", "O 0.030 2.517 0.116", "N -0.832 -0.056 0.280", "Al -0.497 -1.382 1.594", "O 1.236 -1.751 1.687", "O 1.926 0.580 0.763", "O -1.664 -2.672 1.768", "F -0.687 -0.430 3.047", "F -0.325 -2.667 -0.731", "O -1.662 -1.443 -2.649", "O -0.197 2.232 2.733", "O 1.257 -0.901 -1.337", "H -1.075 0.117 -2.478", "H 2.673 1.913 -1.348", "H -1.246 -2.002 -1.937", "H 0.589 3.282 -0.091", "H -1.472 -0.475 -0.398", "H 1.562 -2.430 1.079", "H 1.894 1.223 1.490", "H -0.088 2.495 1.115", "H -2.620 -1.538 -2.535", "H -1.397 0.674 0.723", "H 1.529 -0.953 -2.265", "H -1.681 -3.233 0.979", "H -0.247 1.349 -3.041", "H -0.407 1.287 2.912", "H 1.822 -0.336 1.186", "H 0.645 -1.710 -1.130", "H -0.888 2.741 3.183"], "intermediate 2": ["O -1.825 0.722 1.274", "Al -0.480 -0.155 2.047", "O 1.030 0.785 2.049", "O -1.020 -0.713 3.610", "N -0.015 -1.472 0.769", "Al 0.236 -0.947 -1.161", "O 2.173 -1.313 -1.080", "O 0.803 0.881 -0.610", "O -1.678 -0.462 -1.097", "F -0.051 -2.603 -1.716", "F 0.312 -0.299 -2.833", "O 3.268 -0.490 1.179", "O -1.189 2.695 -0.617", "O -1.745 1.373 -3.118", "H -2.651 0.827 1.767", "H 1.117 1.581 2.591", "H 2.647 -1.031 -0.236", "H -0.372 -1.105 4.210", "H 0.832 -1.959 1.078", "H 2.390 -2.248 -1.221", "H 1.059 0.988 0.344", "H 2.504 -0.034 1.618", "H 3.501 -1.226 1.765", "H -0.729 -2.206 0.750", "H -2.273 1.294 -3.926", "H -1.924 -0.019 -0.235", "H -1.953 0.158 -1.813", "H -1.561 2.109 0.082", "H -1.619 2.414 -1.448", "H -0.919 0.859 -3.273", "H 0.128 1.599 -0.749"], "held point 1": ["O -2.391 0.466 0.687", "Al -1.035 0.261 1.865", "O 0.167 1.532 1.459", "O -1.781 0.538 3.436", "N -0.155 -1.280 1.484", "Al 0.234 -0.371 -1.894", "O 1.934 -0.469 -1.131", "O 0.114 1.374 -1.151", "O -1.594 -0.596 -1.483", "F 0.304 -2.109 -2.207", "F 0.339 0.192 -3.513", "O 2.710 0.940 0.916", "O -2.296 2.523 -1.117", "O 2.527 -3.075 -1.040", "H -1.988 -0.196 -0.613", "H -0.002 2.435 1.764", "H 2.256 0.091 -0.348", "H -1.266 0.307 4.221", "H 0.817 -1.425 1.750", "H 2.318 -1.383 -1.036", "H 0.228 1.474 -0.151", "H 3.114 0.368 1.585", "H 1.812 1.181 1.272", "H -0.620 -2.185 1.457", "H 3.221 -3.387 -1.641", "H -1.919 -1.506 -1.565", "H -3.278 0.208 0.974", "H -2.462 1.904 -0.363", "H -2.274 3.409 -0.725", "H 1.702 -3.089 -1.568", "H -0.735 1.869 -1.324"], "the products' complex": ["O -1.736 3.430 -0.354", "Al -0.549 2.212 0.155", "O -0.571 1.418 1.771", "O -1.703 0.729 -0.450", "N 0.644 3.750 0.828", "Al 0.794 -2.086 0.483", "O 1.186 -0.899 -1.043", "O 0.721 -3.529 -0.937", "O -0.985 -1.612 0.189", "F 2.543 -2.373 0.615", "F 0.364 -3.287 1.721", "O 0.985 -0.635 1.782", "O 0.722 1.619 -0.974", "O -1.672 -2.948 -2.018", "H -2.562 3.093 -0.726", "H -0.296 1.951 2.529", "H -1.882 0.707 -1.402", "H -1.405 -0.229 -0.186", "H 0.885 4.406 0.078", "H -1.565 -2.344 -1.231", "H 0.757 -4.427 -0.571", "H 1.887 -0.303 1.901", "H 0.360 0.176 1.777", "H 0.178 4.307 1.551", "H 2.106 -0.984 -1.336", "H -1.565 -1.927 0.897", "H 1.531 3.435 1.233", "H 0.993 0.109 -0.999", "H 1.561 2.097 -1.011", "H -1.616 -2.372 -2.795", "H -0.111 -3.483 -1.479"]}, "notes_on_the_results": {"doubts": ["The highest point of the climb is held point 1, and no saddle, so the barrier is only a rough one."]}, "run_times": ["search by a learned potential (OrbMol-v2) plus a model of solvation (31 atoms): 856 s on 32 vCPUs (Intel Xeon).", "convergence of saddles, with the descents to their ends, by B3LYP-D4 in C-PCM water, in PySCF, 6 runs (31 atoms): 578 to 1,151 s each on 16 vCPUs (AMD EPYC, Intel Xeon).", "relaxation of the lowest candidates by B3LYP-D4 in C-PCM water, in PySCF, 7 runs (31 atoms): 154 to 674 s each on 16 vCPUs (AMD EPYC, Intel Xeon).", "search by a learned potential (OrbMol-v2) plus a model of solvation, 11 runs (11 to 31 atoms): 48 to 2,713 s each on 16 vCPUs (AMD EPYC).", "vibrations by B3LYP-D4 in C-PCM water, in PySCF, 7 runs (31 atoms): 755 to 998 s each on 32 vCPUs (AMD EPYC, Intel Xeon).", "def2-TZVPD single points in PySCF, in four functionals in SMD water, and in ωB97M-V also in C-PCM and a vacuum, 14 runs (31 atoms): 754 to 1,119 s each on 8 vCPUs (AMD EPYC, Intel Xeon).", "relaxed scan of a bond by B3LYP-D4 in C-PCM water, in PySCF (31 atoms): 815 s on 16 vCPUs (Intel Xeon).", "relaxation of the lowest candidates by B3LYP-D4 in C-PCM water, in PySCF (18 atoms): 235 s on 8 vCPUs (Intel Xeon).", "vibrations by B3LYP-D4 in C-PCM water, in PySCF (18 atoms): 231 s on 16 vCPUs (AMD EPYC).", "relaxation of the lowest candidates by B3LYP-D4 in C-PCM water, in PySCF, 5 runs (2 to 13 atoms): 12 to 132 s each on 4 vCPUs (AMD EPYC).", "vibrations by B3LYP-D4 in C-PCM water, in PySCF, 5 runs (2 to 13 atoms): 7 to 180 s each on 4 vCPUs (AMD EPYC, Intel Xeon).", "def2-TZVPD single points in PySCF, in four functionals in SMD water, and in ωB97M-V also in C-PCM and a vacuum, 6 runs (2 to 18 atoms): 11 to 391 s each on 4 vCPUs (AMD EPYC, Intel Xeon).", "search by a learned potential (OrbMol-v2) plus a model of solvation, 2 runs (2 to 9 atoms): 11 to 191 s each on 4 vCPUs (AMD EPYC)."]}